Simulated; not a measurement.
{"formula": "Ni5Rh6Ga", "space_group": "Immm", "property": "Bader charges", "method": {"name": "r²SCAN, with Bader's analysis of the density", "program": "our DFT code", "known_error": "In our tests on over 100 crystals, our DFT code's and VASP's mean charges of an element differed by 0.01 e in the median, and by about 0.3 e at most, in perchlorates, where our DFT code's match a calculation with all the electrons."}, "notes": ["A Bader charge is not an oxidation state: in a salt it's usually smaller, and in an alloy it also counts how the atoms share the space.", "Our own script averages the atoms' charges, and gives any maximum of the density on a bond between two like atoms of a non-metal or metalloid to those atoms.", "Electrons between the atoms, as in an electride, count as an atom's unless the density has a maximum there.", "The remaining notes are on the crystal's structure and ground state.", "r²SCAN can give a metal moments that are too large, or that the real one lacks, and can choose the wrong order."], "caution": "The crystal's structure or ground state is in some doubt; see the notes after the results.", "structure": {"cell": {"a": 3.769, "b": 7.093, "c": 11.354}, "sites": [["Ni", "2a", 0, 0, 0], ["Ni", "4i", 0, 0, 0.3255], ["Ni", "4j", 0.5, 0, 0.167], ["Rh", "4h", 0, 0.2518, 0.5], ["Rh", "8l", 0, 0.2502, 0.1674], ["Ga", "2d", 0.5, 0, 0.5]], "relaxed_in": "r²SCAN", "starting_structure": "a calculated one from the Alexandria database"}, "values": {"mean_charges_e": {"Ni": 0.2, "Rh": -0.27, "Ga": 0.61}, "mean_basin_volumes_Å3": {"Ni": 10.5, "Rh": 14.7, "Ga": 10.8}}, "ground_state": {"method": "r²SCAN", "program": "our DFT code", "energy_above_hull_meV_per_atom": 71, "magnetic_order": "ferromagnetic"}, "notes_on_the_results": {"notes": ["The remaining notes are on the crystal's structure and ground state.", "The ground state leaves out spin–orbit coupling, which is strong on Rh, and can change or remove the moments, and with them the order and any gap."]}, "run_times": {"this_property": ["Our DFT code, r²SCAN single point with Bader charges (12 atoms, 540 k-points, spin-polarised): 65 s on 16 vCPUs (Intel Xeon)."]}}